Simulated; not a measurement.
{"formula": "TbInO3", "space_group": "P6_3cm", "property": "relaxed structure and ground state", "method": {"name": "rVV10", "program": "VASP 6.6.1", "in_general": "The crystal is relaxed with density functional theory in VASP, a plane-wave PAW code, using rVV10, a nonlocal van der Waals functional, with spin. DFT starts from a learned potential's guess (PET-MAD or PET-OMat) where that lies near the starting structure, and from the starting structure too where the guess goes far. A few collinear magnetic orders are tried wherever a moment survives, and the relaxation keeps the starting symmetry unless such an order lowers it. All this is at 0 K, for perfectly ordered crystals, without zero-point energy, spin–orbit coupling or a Hubbard U. VASP gives the energies, forces and stresses, and our own optimiser moves the atoms and the cell, with the stress corrected for the finite cutoff.", "caveats": ["Holding 4f in the core can leave false steps in formation energy against La and Lu, which keep it in the valence. We haven't measured them in rVV10. A frozen 4f shell overstates the lanthanides' contraction. In our r²SCAN tests against measured cells, insulators' volumes were typically 2% too large with Pr or Nd and 1 to 2% too small with Dy to Tm, against 0.5% too large with Y, La or Lu.", "Tb's filled 4f level can really lie above the anions' bands, and narrow the gap greatly. Tb₂O₃'s measured optical gap is 3.8 eV (quoted by Gillen et al., arXiv:1208.0503), while in our test HSE06 gave 5.1 with that shell frozen.", "Our PAW files hold the 4f electrons of Tb in the core, as those of a trivalent ion, so its 4f moments and levels are left out unless a method treats that shell by name."]}, "notes": ["Tb is calculated as trivalent, with its 4f electrons held in the core, so their moment and levels are left out."], "values": {"volume_Å3_per_atom": 14.69, "density_g_per_cm3": 7.28, "formation_energy_eV_per_atom": -2.746, "band_gap_eV": 1.85, "least_direct_gap_eV": 1.97, "magnetic_order_without_4f_moments": "none"}, "structure": {"cell": {"a": 6.394, "c": 12.444}, "sites": [["Tb", "2a", 0, 0, 0], ["Tb", "4b", "1/3", "2/3", 0.0363], ["In", "6c", 0.3335, 0, 0.2705], ["O", "2a", 0, 0, 0.3035], ["O", "4b", "1/3", "2/3", 0.2405], ["O", "6c", 0.3051, 0, 0.0991], ["O", "6c", 0.3632, 0, 0.4399]], "relaxed_in": "rVV10", "starting_structure": "a measured one from the Crystallography Open Database", "before_relaxation": {"space_group": "P6_3cm", "cell": {"a": 6.309, "c": 12.307}, "sites": [["Tb", "2a", 0, 0, 0], ["Tb", "4b", "1/3", "2/3", 0.0321], ["In", "6c", 0.334, 0, 0.2688], ["O", "2a", 0, 0, 0.3], ["O", "4b", "1/3", "2/3", 0.246], ["O", "6c", 0.317, 0, 0.1001], ["O", "6c", 0.3654, 0, 0.4367]]}}, "measured": ["Measured at an unlisted temperature: a = 6.309 Å and c = 12.307 Å (Min et al., Crystals, 2023; COD 1568586). The relaxed volume is 3.9% larger. In the measured cell, the relaxed fractional coordinates put every atom within 0.08 Å of its measured place."], "notes_on_the_results": {"notes": ["Relaxed TbInO₃: space group P6_3cm, 30 atoms in the primitive cell, 14.69 Å³ per atom, 7.28 g/cm³", "Neighbours: Tb1 and Tb2 have 7 O at 2.31 to 2.54 Å. In has 5 O at 2.12 to 2.17 Å [InO₅ trigonal bipyramid]. O1 and O2 have 3 In at 2.16 to 2.17 Å and 1 Tb at 2.45 to 2.54 Å. O3 and O4 have 1 In at 2.12 to 2.14 Å and 3 Tb at 2.31 to 2.44 Å. The shortest Tb–In distance is 3.56 Å, In–In 3.69 Å and Tb–Tb 3.69 Å.", "Formation energy: −2.746 eV per atom, from hcp Tb (space group P6_3/mmc), fcc In (space group Fm-3m, not its usual form) and O₂ molecules.", "Holding 4f in the core can leave false steps in formation energy against La and Lu, which keep it in the valence. We haven't measured them in rVV10. A frozen 4f shell overstates the lanthanides' contraction. In our r²SCAN tests against measured cells, insulators' volumes were typically 2% too large with Pr or Nd and 1 to 2% too small with Dy to Tm, against 0.5% too large with Y, La or Lu. Tb's filled 4f level can really lie above the anions' bands, and narrow the gap greatly. Tb₂O₃'s measured optical gap is 3.8 eV (quoted by Gillen et al., arXiv:1208.0503), while in our test HSE06 gave 5.1 with that shell frozen.", "Magnetism: no moments survive from a start with parallel spins. Tb's 4f moment is left out, since its 4f electrons are held in the core.", "Band gap (rVV10): 1.85 eV, indirect, from a point near k = (0.38, 0, 0) to Γ. The least direct gap is 1.97 eV, at Γ. Here k is in the reciprocal axes of the conventional cell."]}, "run_times": {"this_calculation": ["The learned potential PET-OMat, first guess at the structure, which DFT may not use (30 atoms): 9 s on 4 vCPUs (AMD EPYC).", "VASP, rVV10 single point, 2 runs (30 atoms): 3.1 min (75 k-points) and 4.0 min (18 k-points, spin-polarised, light settings) on 32 vCPUs (AMD EPYC).", "The learned potential PET-OMat, finite-difference Hessian to precondition DFT's relaxation (30 atoms): 13 s on 4 vCPUs (AMD EPYC).", "VASP, rVV10 relaxation (30 atoms, 18 k-points, 3 steps): 4.2 min on 32 vCPUs (AMD EPYC).", "VASP, rVV10 single point with band energies (30 atoms, 32 k-points, bands at 53 k-points): 19 min on 32 vCPUs (AMD EPYC).", "Together these used 16 vCPU-hours."]}}